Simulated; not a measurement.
{"defect": "Ti in place of Hf", "place": "3.0 Å from the electrode's outer plane at interface 1, in the orthorhombic Hf₀.₅Zr₀.₅O₂", "stack": "orthorhombic Hf₀.₅Zr₀.₅O₂ between TiN(111) electrodes with 5.6 more O per nm²", "series": ["Ti in place of the oxide's cation, in a stack of orthorhombic Hf₀.₅Zr₀.₅O₂ between TiN(111) electrodes with 5.6 more O per nm², by its depth", "Impurities in place of the oxide's cation at interface 1, in a stack of orthorhombic Hf₀.₅Zr₀.₅O₂ between TiN(111) electrodes with 5.6 more O per nm², by the element", "Ti in place of the oxide's cation at the interface, for orthorhombic Hf₀.₅Zr₀.₅O₂ between electrodes, by the electrode"], "model": "The clean cell has 374 atoms and an area of 160 Å², with sides of 15.2 and 10.5 Å. It repeats the electrode and the oxide with no vacuum, so it's a shorted capacitor with two interfaces, whose outer planes of metal are 18.1 Å apart. The electrode is 7 atomic planes of rock-salt TiN(111), ending in Ti. It's strained by +1.6% and +1.3% in the plane, to fit the oxide, which has r²SCAN's lattice. The oxide has 9 O atoms beyond its formula for each interface. Its interior is polarised across the layers, from interface 2 towards interface 1, and its planes of Hf and Zr alternate. From interface 1 to 2, its planes of 12 cations have 20, 24, 25, 24, 24, 24 and 21 O atoms before, between and after them. The oxide's first layer at interface 1 is polarised the other way, which makes a head-to-head wall about 5 Å in, with an extra O atom. The learned potential PET-MAD annealed its faces from 2200 K, with springs that kept the electrode whole and the layers from mixing. r²SCAN took the lowest of 3 such stacks, tried 14 local disturbances on it (none of the last round lowered it by over 0.06 eV), and relaxed its atoms and period. It is one model, and a real interface has many structures. The Zr atoms at the head-to-head wall can trap electrons, which then count in the charge state of a defect beside them.", "method": "Plane-wave PAW DFT, with waves that fade out about a cutoff of 510 eV and end at 561, a shifted 2×2×1 k-mesh and 0.2 eV of Gaussian smearing, extrapolated to none. The meta-GGA r²SCAN relaxed all the atoms. The screened hybrid HSE06, the meta-GGA LAK and the GGA PBEsol are single points on its structures. Each functional's last run had a search for lower electronic states, and a free spin unless a note says otherwise. A hybrid gives the oxide the widest gap of these, and is the least suited to the metal. The learned potential PET-MAD relaxed 13 starts at this site. r²SCAN relaxed 2 of the resulting forms. Before r²SCAN's lowest form was chosen, another learned potential relaxed 64 distortions of the best so far, which gave no new form to try. The lattice is the clean stack's. Every formation energy includes r²SCAN's step to a 4×4×1 mesh, which is −0.00 eV. The oxide's band edges are its bulk's in the same functional, lined up by the potential at its inner atoms. The cell is neutral, so any charge on the defect comes from the electrodes, whose Fermi level sets it. Every value is for this cell's 6.3 × 10¹³ defects per cm², with no correction to a lone defect. Inside the oxide that density favours smaller charges, lowers a positive defect's levels and raises a negative one's. No value has vibrations or temperature.", "known_errors": "Against 10 measured barriers for electrons, in stacks with stoichiometric interfaces, HSE06 was 1.34 eV off on average (42% of their size), mostly too low. That failed our check, as it did no better between like cases than predicting no change. Against 8 measured barriers for electrons, in stacks with oxidised interfaces, HSE06 was 0.80 eV off on average (25% of their size), mostly too low. That failed our check, as it did no better between like cases than predicting no change. A defect's shift of the barrier had the measured sign in 9 of 9 cases in HSE06, as a median over sites, though 7 of those medians were under 0.1 eV. No formation energy or size of a shift was checked. Where this model's barriers differ from a real gate's, a defect inside the oxide can take another charge there, and its energy differs by about its charge times that. In r²SCAN, doubling the cell's area (at one k-point) lowered the formation energies of charged defects inside the oxide by 0.07 to 0.21 eV in HfO₂ (four cases, averaging 3.5% of their mean size) and by 0.4 to 0.5 eV in SiO₂ (three, 23%). It moved two in amorphous Al₂O₃ by −0.1 and +0.7 eV, the second of which had rebuilt the small cell's glass, and two at an interface by up to 0.06 eV. A harder search, from other random starts, agreed within 0.02 eV in 22 of 23 sampled cases, and lowered one O vacancy in a glass by 1.4 eV (23%). Both used only PET-MAD. Further starts from another learned potential lowered 5 of 50 cases by over 0.1 eV, by a median of 0.4 eV (19%) and up to 4.8, and the method says whether this case had those. No search annealed, so a lower form can still be missed, above all in a glass.", "notes": ["In LAK, r²SCAN and PBEsol the oxide's inner atoms hold a little charge at the Fermi level, in the tails of the electrode's states or in states of their own.", "The clean oxide has filled states of its own in its gap, 1.1 eV under the Fermi level in r²SCAN.", "With a free spin HSE06 makes a false magnet of this electrode (0.19 μB on its average atom), which its values here include.", "In HSE06 the spins of far atoms differ from the clean stack's, which adds noise to that energy."], "conventions": "A formation energy exchanges atoms with hcp Ti and hcp Hf. A solid element has its r²SCAN structure and no spin, and a hybrid's energy for a metal is a doubtful zero. Edges and peaks count from the Fermi level, and the near atoms' places from the defect, with z rising through the oxide from interface 1 to 2. The barrier runs from the Fermi level to the oxide's conduction edge. The bands' shift fades towards a far electrode because the two are shorted. The barrier's shift follows that of the bands back to the nearer interface, and a positive one raises the electrode's effective work function. A peak is one in the density of Kohn–Sham states on the oxide's atoms near the defect, between −5 and +2.8 eV, and isn't a charge transition level. An orbital of both spins that lay wholly on those atoms would count as two states.", "the_site_in_the_clean_stack_in_r²SCAN": [{"atom": "Hf163", "bonds_angstrom": ["O 2.05", "O 2.07", "O 2.10", "O 2.13", "O 2.16", "O 2.34", "O 2.82"], "bader_charge": 2.53}], "formation_energy_eV": {"HSE06": -0.11, "LAK": -0.08, "r²SCAN": 0.15, "PBEsol": 0.5}, "electron_barrier_of_the_clean_interface_eV": {"HSE06": 0.38, "LAK": 0.12, "r²SCAN": 0.15, "PBEsol": 0.09}, "shift_of_that_barrier_eV": {"HSE06": 0.15, "LAK": 0.1, "r²SCAN": 0.11, "PBEsol": 0.07}, "agreement_of_the_functionals": {"formation_energy": "opposite signs, with a spread of 0.61 eV, or 290% of its mean size", "shift_of_the_barrier": "the same sign in all, with a spread of 0.08 eV, or 74% of its mean size"}, "relaxed_structure": {"r²SCAN": {"bonds_angstrom": {"Ti375": {"O365": 1.98, "O167": 2.09, "O186": 2.09, "O165": 2.1, "O185": 2.15}}, "largest_move_of_a_host_atom_angstrom": {"within 5 Å": 0.22, "beyond": 0.05}, "near_atoms_angstrom": {"Ti375": [0.0, 0.0, 0.0], "O365": [0.09, -0.92, -1.76], "O167": [1.48, -1.35, 0.58], "O186": [-1.37, -1.39, 0.74], "O165": [1.39, 1.39, 0.75], "O185": [-1.14, 1.41, 1.15], "O150": [-1.39, 1.56, -1.71], "O362": [1.68, 1.72, -1.81], "Zr197": [0.2, -2.38, 1.94], "Ti136": [0.11, 0.78, -3.01], "Zr190": [2.39, 0.05, 2.02], "Zr198": [-2.18, -0.16, 2.29], "Zr199": [0.22, 2.8, 1.97], "Hf162": [-2.57, 2.31, -0.2], "O172": [-3.43, 0.73, 0.84], "O360": [-3.08, -1.21, -1.57], "O201": [1.17, 1.33, 3.3]}}}, "electrons": {"HSE06": {"oxide_edges_nearest_the_defect_in_the_clean_stack_eV": {"valence": -5.14, "conduction": 0.42}, "those_edges_as_the_layer_of_defects_shifts_them_eV": {"valence": -5.03, "conduction": 0.53}, "peaks_that_it_adds_in_that_gap": [{"eV": -2.02, "state": "filled", "states_on_the_near_atoms": 1.0, "mostly_on": ["Ti375"]}], "bader_electrons_gained_by_the_electrode": -0.47, "bader_charges": {"Ti375": 1.86, "O365": -1.4, "O167": -1.41, "O186": -1.42, "O165": -1.38, "O185": -1.4}, "their_changes_from_the_clean_stack": {"O365": 0.01, "O167": 0.01, "O186": 0.0, "O165": 0.01, "O185": 0.0}, "spin_on_the_near_atoms_muB": 0.54, "shift_of_the_oxide's_bands_eV_by_distance_from_that_interface": {"4 Å": 0.1, "7 Å": 0.1, "9 Å": 0.08, "12 Å": 0.06, "15 Å": 0.04}}, "LAK": {"oxide_edges_nearest_the_defect_in_the_clean_stack_eV": {"valence": -4.41, "conduction": 0.16}, "those_edges_as_the_layer_of_defects_shifts_them_eV": {"valence": -4.34, "conduction": 0.24}, "peaks_that_it_adds_in_that_gap": [{"eV": -0.82, "state": "filled", "states_on_the_near_atoms": 0.9, "mostly_on": ["Ti375"]}], "bader_electrons_gained_by_the_electrode": -0.43, "bader_charges": {"Ti375": 1.82, "O365": -1.39, "O167": -1.4, "O186": -1.4, "O165": -1.37, "O185": -1.4}, "their_changes_from_the_clean_stack": {"O365": 0.02, "O167": 0.02, "O186": 0.01, "O165": 0.02, "O185": 0.01}, "spin_on_the_near_atoms_muB": 1.07, "shift_of_the_oxide's_bands_eV_by_distance_from_that_interface": {"4 Å": 0.07, "7 Å": 0.07, "9 Å": 0.05, "12 Å": 0.04, "15 Å": 0.02}}, "r²SCAN": {"oxide_edges_nearest_the_defect_in_the_clean_stack_eV": {"valence": -4.26, "conduction": 0.19}, "those_edges_as_the_layer_of_defects_shifts_them_eV": {"valence": -4.19, "conduction": 0.27}, "peaks_that_it_adds_in_that_gap": [{"eV": -0.68, "state": "filled", "states_on_the_near_atoms": 0.9, "mostly_on": ["Ti375"]}], "bader_electrons_gained_by_the_electrode": -0.41, "bader_charges": {"Ti375": 1.8, "O365": -1.37, "O167": -1.38, "O186": -1.39, "O165": -1.35, "O185": -1.38}, "their_changes_from_the_clean_stack": {"O365": 0.02, "O167": 0.02, "O186": 0.0, "O165": 0.02, "O185": 0.01}, "spin_on_the_near_atoms_muB": 1.05, "shift_of_the_oxide's_bands_eV_by_distance_from_that_interface": {"4 Å": 0.07, "7 Å": 0.07, "9 Å": 0.06, "12 Å": 0.04, "15 Å": 0.02}}, "PBEsol": {"oxide_edges_nearest_the_defect_in_the_clean_stack_eV": {"valence": -3.74, "conduction": 0.13}, "those_edges_as_the_layer_of_defects_shifts_them_eV": {"valence": -3.69, "conduction": 0.18}, "peaks_that_it_adds_in_that_gap": [{"eV": -0.24, "state": "at the Fermi level", "states_on_the_near_atoms": 1.0, "mostly_on": ["Ti375"]}], "bader_electrons_gained_by_the_electrode": -0.37, "bader_charges": {"Ti375": 1.75, "O365": -1.3, "O167": -1.33, "O186": -1.34, "O165": -1.29, "O185": -1.32}, "their_changes_from_the_clean_stack": {"O365": 0.02, "O167": 0.02, "O186": 0.0, "O165": 0.02, "O185": 0.01}, "spin_on_the_near_atoms_muB": 0.93, "shift_of_the_oxide's_bands_eV_by_distance_from_that_interface": {"4 Å": 0.05, "7 Å": 0.05, "9 Å": 0.04, "12 Å": 0.03, "15 Å": 0.02}}}, "run_times": ["search of the defect's forms with the learned potential PET-MAD (374 atoms): 444 s on 16 vCPUs (AMD EPYC).", "relaxation with r²SCAN, 4 runs (374 atoms): 123 to 1,152 s each on 32 vCPUs (AMD EPYC, Intel Xeon).", "single point with r²SCAN, 4 runs (374 atoms): 703 to 1,582 s each on 32 vCPUs (AMD EPYC, Intel Xeon).", "relaxations with a learned potential, and not DFT (374 atoms): 12 s on one shared H100.", "single point with r²SCAN (374 atoms): 57 s on one H200.", "single point with HSE06, 2 runs (374 atoms): 1,085 to 2,319 s each on one H200.", "single point with LAK, 2 runs (374 atoms): 1,137 to 1,219 s each on 32 vCPUs (AMD EPYC).", "single point with PBEsol, 2 runs (374 atoms): 508 to 674 s each on 32 vCPUs (AMD EPYC)."]}